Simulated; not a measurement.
{"formula": "V2CSb", "space_group": "P6_3/mmc", "property": "magnetocrystalline anisotropy and orbital moments", "method": {"name": "r²SCAN with spin–orbit coupling, in the projected form, by second variation, summed by tetrahedra", "program": "dft", "known_error": "On 20 ferromagnetic metals in our tests, given their measured structures and orders, it had the measured easy direction for 16 and the anisotropy constant within a factor of two for 10, but another order can reverse its sign. r²SCAN has no unique form for spins that can tilt. On 60 random magnets with small cells, in the DFT code but with smearing, older PAW data and coarser k-meshes, the spin–orbit part in its multicollinear form, which we trust less, differed from the projected form's by a median of 21%, and had the other sign for 6. In the projected form, second variation came within 10% of self-consistent runs for 56 of the 58 of those that had both."}, "notes": ["In the calculated order, spins are opposed in all of the V–V pairs at 2.67 Å and in none at 3.17 Å. The real crystal's pattern can be another.", "The anisotropy is for 0 K, and includes the dipolar energy. We haven't tested the orbital moments against measurements.", "The remaining notes are on the crystal's structure and ground state.", "r²SCAN can give a metal moments that are too large, or that the real one lacks, and can choose the wrong order."], "values": {"anisotropy_constant_MJ_per_m3": 0.28, "anisotropy_energy_meV_per_magnetic_atom": 0.048, "easy_axis": "c", "direction_is_clear_of_the_k_point_error": true, "orbital_moments_μB": {"spins along c": {"V": -0.009}, "spins along a": {"V": -0.007}}}, "structure": {"cell": {"a": 3.166, "c": 12.564}, "sites": [["V", "4f", "1/3", "2/3", 0.5775], ["C", "2a", 0, 0, 0], ["Sb", "2c", "1/3", "2/3", 0.25]], "relaxed_in": "r²SCAN", "starting_structure": "a calculated one from the Open Quantum Materials Database"}, "ground_state": {"method": "r²SCAN", "program": "dft", "energy_above_hull_meV_per_atom": 124, "magnetic_order": "antiferromagnetic"}, "notes_on_the_results": {"notes": ["Spin–orbit coupling is added to the collinear state by second variation. In r²SCAN the spin moments within atomic spheres are V ±0.70, Sb ±0.03 μB.", "The easy axis is c. Spins at right angles to it, along a, cost 0.048 meV per magnetic atom more, so K = 0.281 MJ/m³, to within about 0.076 from the k-points and how they are summed.", "In meV per magnetic atom, the energy along a less that along c is made of +0.062 from spin–orbit coupling in second variation with smearing, −0.006 from removing the smearing and −0.009 from the dipolar fields between the atoms (without a sample's shape). Half the change in each element's spin–orbit energy is V +0.014, C +0.000, Sb +0.047. That splits what two elements cause together equally between them, and would add up to the first part if second order were exact.", "Orbital moments are means over a site's atoms, projected on orthogonalised (Löwdin) atomic orbitals, in second variation, and positive where parallel to the atom's spin.", "The dipolar part is summed over the spin density of the run without spin–orbit coupling. It leaves out each atom's field on itself, taking an atom to be all the points that lie nearest to it. With touching spheres as the atoms, it would be −0.007 meV per magnetic atom, in place of −0.009.", "In its projected form, r²SCAN sees the spin density only along the direction that is being tested, so a tilt of the spins away from that direction has no exchange field.", "The finest k-mesh has 11,664 points. The directions' energies are summed on it by tetrahedra, which have no smearing but converge more slowly with the k-mesh. The density, the spin and orbital moments and the elements' shares have a Gaussian smearing of 0.1 eV. The PAW data and the cutoff, of 429 eV, are the defaults of the DFT code."]}, "run_times": {"this_property": ["r²SCAN single point (8 atoms, 432 k-points, spin-polarised): 42 s on 4 vCPUs (Intel Xeon).", "NumPy and SciPy, dipolar sum over the spin density: 8 s on 4 vCPUs (Intel Xeon).", "r²SCAN single point with force-theorem magnetic anisotropy, continued from the converged state, 2 runs (8 atoms, 432 k-points, spin-polarised): 7.5 min (3,456-point k-mesh for the non-self-consistent bands) and 14 min (11,664-point k-mesh for the non-self-consistent bands) on 4 vCPUs (Intel Xeon).", "Together these used 91 vCPU-minutes."]}}